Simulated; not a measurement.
{"formula": "K2Tl3InCl6", "space_group": "C2/m", "property": "electric field gradients and quadrupole couplings", "method": {"name": "r²SCAN+rVV10", "program": "dft", "known_error": "In our tests on 74 crystals, 83 quadrupole couplings of various elements lay typically 10% from the measured ones, and within 25% four times in five, though small ones can be far off."}, "notes": ["The gradients are for atoms at rest. Vzz is the tensor's principal value of largest size. A coupling is the size of eQVzz/h, for the isotope's tabulated quadrupole moment Q (Stone, IAEA, INDC(NDS)-0833, 2021). A site's number counts its element's sites in the structure's order.", "Spin–orbit coupling is left out, which can move the gradients at and beside Tl and In. In our tests it moved some heavy elements' by next to nothing, and Bi's in Bi₂Se₃ by over half.", "We haven't compared a gradient at Tl1 and Tl2 with measurement, so the known error doesn't cover it.", "The remaining notes are on the crystal's structure and ground state.", "Without spin–orbit coupling, the gap in r²SCAN+rVV10 of a halide of Tl or Pb is typically about 10% too narrow.", "With spin–orbit coupling a gap in r²SCAN+rVV10 is usually too narrow, so it needn't be nearer the real one than the gap without."], "caution": "Some of these results are doubtful; see the notes after them.", "values": {"sites": {"K": {"Vzz_1e21_V_per_m2": -0.142, "asymmetry": 0.8, "isotope": "39K", "quadrupole_coupling_size_MHz": 0.207, "highest_NQR_line_MHz": 0.114}, "Tl1": {"Vzz_1e21_V_per_m2": 2.11, "asymmetry": 0.6}, "Tl2": {"Vzz_1e21_V_per_m2": 1.2, "asymmetry": 0.86}, "In": {"Vzz_1e21_V_per_m2": 0.85, "asymmetry": 0.36, "isotope": "115In", "quadrupole_coupling_size_MHz": 15.8, "highest_NQR_line_MHz": 2.6}, "Cl1": {"Vzz_1e21_V_per_m2": 1.68, "asymmetry": 0.22, "Vzz_axis": "along its bonds to In and Tl", "isotope": "35Cl", "quadrupole_coupling_size_MHz": 3.32, "highest_NQR_line_MHz": 1.67}, "Cl2": {"Vzz_1e21_V_per_m2": 0.31, "asymmetry": 0.47, "Vzz_axis": "at 67° to its shortest bond (to K)", "isotope": "35Cl", "quadrupole_coupling_size_MHz": 0.614, "highest_NQR_line_MHz": 0.318}, "Cl3": {"Vzz_1e21_V_per_m2": -1.58, "asymmetry": 0.1, "Vzz_axis": "along its bonds to K and Tl", "isotope": "35Cl", "quadrupole_coupling_size_MHz": 3.13, "highest_NQR_line_MHz": 1.57}}}, "structure": {"cell": {"a": 19.467, "b": 4.437, "c": 8.98, "beta": 103.28}, "sites": [["K", "4i", 0.3324, 0, 0.1647], ["Tl", "2a", 0, 0, 0], ["Tl", "4i", 0.3346, 0, 0.6662], ["In", "2c", 0, 0, 0.5], ["Cl", "4i", 0.1681, 0, 0.5936], ["Cl", "4i", 0.1688, 0, 0.0795], ["Cl", "4i", 0.495, 0, 0.2494]], "relaxed_in": "r²SCAN+rVV10", "starting_structure": "a calculated one from the Alexandria database"}, "ground_state": {"method": "r²SCAN+rVV10", "program": "dft", "energy_above_hull_meV_per_atom": 46, "magnetic_order": "none"}, "notes_on_the_results": {"notes": ["By Löwdin's projections, Cl1's p orbital along the axis of Vzz holds 1.81 electrons, and the two across it 1.87 each on average; Cl2's p orbital along the axis of Vzz holds 1.87 electrons, and the two across it 1.87 each on average; Cl3's p orbital along the axis of Vzz holds 1.87 electrons, and the two across it 1.81 each on average. These counts move charge from anions to cations, so they compare only between sites with like neighbours, and to about 0.03 electron. In our tests an imbalance of under 0.2 electron followed the gradient poorly.", "Where the asymmetry is near 1, Vzz's sign and axis say little."]}, "run_times": {"this_property": ["r²SCAN+rVV10 single point with electric field gradients (12 atoms, 120 k-points): 12 s on 16 vCPUs (Intel Xeon).", "r²SCAN+rVV10 single point (12 atoms, 120 k-points): 15 s on 16 vCPUs (Intel Xeon).", "Together these used 7.2 vCPU-minutes."]}}